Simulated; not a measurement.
{"formula": "SrHAsO4", "space_group": "P2/c", "property": "spin–orbit splittings at the band edges", "method": {"name": "r²SCAN with spin–orbit coupling", "program": "dft", "known_error": "In our tests on 11 semiconductors with no atom heavier than tellurium, r²SCAN's split-off energies were typically 5% under the measured ones (in Carrier and Wei, arXiv:cond-mat/0403409), while its gaps are usually too narrow, and its spin splittings have had only one test against measurement (Sakano et al., arXiv:1205.3005)."}, "notes": ["The bands, and so the gap, were made self-consistent with spin–orbit coupling, with no atom moved.", "The crystal has an inversion, which with time reversal keeps every level twofold, so no band's spins are split.", "The remaining notes are on the crystal's structure and ground state.", "The gap in r²SCAN is typically 20 to 30% too narrow, by our tests."], "structure": {"cell": {"a": 4.842, "b": 6.097, "c": 5.928, "beta": 91.49}, "sites": [["Sr", "2e", 0, 0.2419, 0.25], ["H", "2b", 0.5, 0.5, 0], ["As", "2f", 0.5, 0.7842, 0.25], ["O", "4g", 0.2618, 0.0837, 0.5952], ["O", "4g", 0.3144, 0.3948, 0.9172]], "relaxed_in": "r²SCAN", "starting_structure": "a calculated one, made by putting other elements into a structure from the Materials Project or the Crystallography Open Database and relaxing it with the learned potential PET-OMat"}, "values": {"r²SCAN_gap_without_the_coupling_eV": 4.44, "r²SCAN_gap_with_the_coupling_eV": 4.44, "valence_top_at": "Γ", "conduction_bottom_at": "Γ", "valence_spin_splitting_meV": 0, "valence_spin_splitting_coefficient_α_eV_Å": 0, "conduction_spin_splitting_meV": 0, "conduction_spin_splitting_coefficient_α_eV_Å": 0}, "ground_state": {"method": "r²SCAN", "program": "dft", "energy_above_hull_meV_per_atom": 19, "magnetic_order": "none"}, "notes_on_the_results": {"notes": ["Without the coupling, neither edge is a threefold level that lies clear of the other bands, so no split-off energy is given."]}, "run_times": {"this_property": ["r²SCAN+SOC single point with band energies (14 atoms, 54 k-points, with a search for the band edges over many further k-points): 18 s on 16 vCPUs (Intel Xeon)."]}}